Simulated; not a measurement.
{"material": "monolayer SnS on PdTe₂", "family": "contacts to monolayer semiconductors", "design": {"channel": "SnS", "contact": "PdTe2", "face": null}, "system": "monolayer SnS on PdTe₂", "channel": "SnS", "contact": "PdTe₂", "contact_structure": "1T", "contact_face": "(0001)", "method": "One unstrained sheet on a slab of the contact, relaxed in r²SCAN+rVV10 by our DFT code, with 0.1 eV of Gaussian smearing, from a structure that the learned potential PET-MAD had chosen and relaxed. The free sheet's HSE06 band edges, with spin–orbit shifts from r²SCAN in VASP, are placed by the electrostatic potential at the sheet's innermost atoms. The values are the cells' weighted mean.", "check_against_measurements": {"summary": "Against published spectra of 18 monolayers on clean conductors (such as those of Bruix et al.), hole barriers were 0.20 eV off (root mean square, and 0.64 at worst), and the change from one channel to another 0.13 eV off, while three monolayer transistors' electron barriers (Xing et al. and Liu et al.) were 0.16 to 0.63 eV under the calculated ones. The change from one contact to another is much less sure: in those spectra it was 0.23 eV off, no better than predicting no change (0.20), and in devices, mostly of thicker flakes that were calculated as one sheet, it was 0.34 eV off against 0.42, a gain that rests on one laboratory's series, with only 5 of 14 large calculated changes measured at half their size or more. One more measured contact gave no result, as its relaxation didn't settle. A later comparison, with one spectrum each of MoSSe, WSSe, PtTe₂, phosphorene, arsenene and PbI₂ (such as that of Sakano et al.), was worse: their hole barriers were 0.38 eV off (0.73 for phosphorene), and a change of channel 0.41 eV, against 0.73 for predicting none. Beyond those, only the dichalcogenides of Mo and W, PtSe₂, InSe and GaSe were compared. The other properties, the metallic compounds and most of the other contacts weren't.", "properties": {"electron barrier": {"bar": "missed, with an error of 0.23 eV in a change of contact in spectra, against 0.20 for predicting no change, though it met the bar in devices and, over all the spectra, for a change of channel", "least_change_taken_as_resolved": "0.45 eV"}, "hole barrier": {"bar": "missed, with an error of 0.23 eV in a change of contact in spectra, against 0.20 for predicting no change, though it met the bar in devices and, over all the spectra, for a change of channel", "least_change_taken_as_resolved": "0.45 eV"}}, "failed": {"a barrier's change between two contacts, against spectra": "an error in a change of 0.23 eV, against a bar of 0.40 and 0.20 for predicting no change, though it beat that against devices"}}, "limits": "This is an ideal, clean and static contact to an undoped sheet, unlike a metal that is evaporated straight onto one. The free sheet's edges are moved rigidly, which leaves out the contact's screening of the gap and the mixing of their states. Barriers read from transistors can be far lower. Only pure Fe, Co and Ni have spin, and no charge density wave is looked for, though a contact's free top layer can relax into one. The sheet can shift one thin slab's work function by up to about 0.3 eV.", "definitions": "The electron barrier is the sheet's conduction edge less the Fermi level, and the hole barrier the Fermi level less its valence edge. The spacing is between the two facing planes of atoms. The work of separation parts the two without letting either relax.", "free_sheet": {"structure": "puckered", "lattice_A": [3.959, 4.351], "ionisation_energy_eV": 5.134, "electron_affinity_eV": 2.996}, "values": {"electron_barrier_eV": 1.294, "hole_barrier_eV": 0.843, "work_function_of_slab_underside_eV": 4.806, "vacuum_level_change_on_adding_sheet_eV": -0.425, "rigid_work_of_separation_J_per_m2": 0.396, "spacing_between_outer_planes_A": 3.13}, "cells": [{"contact_thickness": "2 layers", "contact_strains": [0.0337, -0.0224], "area_A2": 86.13, "weight": 0.557, "values": {"electron_barrier_eV": 1.28, "hole_barrier_eV": 0.858, "work_function_of_slab_underside_eV": 4.802, "vacuum_level_change_on_adding_sheet_eV": -0.432, "rigid_work_of_separation_J_per_m2": 0.4, "spacing_between_outer_planes_A": 3.118}, "largest_force_eV_per_A": 0.011, "structure_from_learned_potential": {"cell_A": [[3.959, 0.0, 0.0], [0.0, 21.753, 0.0], [0.0, 0.0, 28.183]], "symbols": ["Sn", "Sn", "S", "S", "Sn", "Sn", "S", "S", "Sn", "Sn", "S", "S", "Sn", "Sn", "S", "S", "Sn", "Sn", "S", "S", "Te", "Te", "Te", "Te", "Te", "Te", "Pd", "Pd", "Pd", "Pd", "Pd", "Pd", "Te", "Te", "Te", "Te", "Te", "Te", "Te", "Te", "Te", "Te", "Te", "Te", "Pd", "Pd", "Pd", "Pd", "Pd", "Pd", "Te", "Te", "Te", "Te", "Te", "Te"], "positions_A": [[3.952, 19.8, 18.107], [5.934, 22.114, 20.959], [3.956, 20.357, 20.627], [5.941, 22.46, 18.391], [3.963, 24.2, 17.978], [5.938, 26.432, 20.973], [3.96, 24.7, 20.537], [5.938, 26.957, 18.437], [3.96, 28.72, 18.245], [5.928, 30.856, 21.105], [3.952, 29.085, 20.805], [5.929, 31.177, 18.52], [3.95, 32.974, 18.126], [5.917, 35.144, 21.074], [3.942, 33.387, 20.684], [5.924, 35.559, 18.516], [3.944, 37.332, 18.223], [5.918, 39.471, 21.183], [3.944, 37.719, 20.826], [5.929, 39.825, 18.623], [1.98, 18.373, 14.994], [-0.005, 14.739, 14.98], [1.973, 11.14, 15.0], [-0.006, 7.483, 15.019], [1.977, 3.808, 14.964], [0.004, 0.257, 14.992], [0.002, 17.114, 13.637], [1.976, 13.486, 13.625], [-0.004, 9.867, 13.657], [1.975, 6.216, 13.665], [-0.001, 2.59, 13.592], [1.985, 20.737, 13.65], [1.983, 15.864, 12.268], [-0.001, 12.233, 12.271], [1.978, 8.602, 12.311], [-0.003, 4.99, 12.284], [1.982, 1.338, 12.252], [0.008, 19.486, 12.294], [1.98, 18.128, 9.715], [0.0, 14.502, 9.715], [1.98, 10.877, 9.715], [0.0, 7.251, 9.715], [1.98, 3.626, 9.715], [0.0, 0.0, 9.715], [0.0, 16.919, 8.368], [1.98, 13.294, 8.368], [0.0, 9.668, 8.368], [1.98, 6.042, 8.368], [0.0, 2.417, 8.368], [1.98, 20.545, 8.368], [1.98, 15.711, 7.0], [0.0, 12.085, 7.0], [1.98, 8.46, 7.0], [0.0, 4.834, 7.0], [1.98, 1.208, 7.0], [0.0, 19.336, 7.0]]}, "structure_after_dft": {"cell_A": [[3.959, 0.0, 0.0], [0.0, 21.753, 0.0], [0.0, 0.0, 28.183]], "symbols": ["Sn", "Sn", "S", "S", "Sn", "Sn", "S", "S", "Sn", "Sn", "S", "S", "Sn", "Sn", "S", "S", "Sn", "Sn", "S", "S", "Te", "Te", "Te", "Te", "Te", "Te", "Pd", "Pd", "Pd", "Pd", "Pd", "Pd", "Te", "Te", "Te", "Te", "Te", "Te", "Te", "Te", "Te", "Te", "Te", "Te", "Pd", "Pd", "Pd", "Pd", "Pd", "Pd", "Te", "Te", "Te", "Te", "Te", "Te"], "positions_A": [[3.95, 19.864, 18.074], [5.93, 22.111, 20.965], [3.951, 20.363, 20.606], [5.931, 22.464, 18.399], [3.951, 24.204, 17.951], [5.93, 26.399, 20.968], [3.95, 24.68, 20.516], [5.93, 26.92, 18.437], [3.95, 28.67, 18.201], [5.93, 30.846, 21.034], [3.951, 29.077, 20.751], [5.931, 31.164, 18.447], [3.951, 32.938, 18.034], [5.931, 35.142, 20.976], [3.951, 33.392, 20.591], [5.931, 35.578, 18.425], [3.951, 37.357, 18.143], [5.93, 39.486, 21.105], [3.951, 37.739, 20.739], [5.93, 39.886, 18.551], [1.979, 18.343, 14.974], [-0.0, 14.738, 14.933], [1.978, 11.131, 14.954], [-0.001, 7.494, 14.979], [1.978, 3.795, 14.962], [-0.002, 0.26, 14.975], [-0.001, 17.123, 13.59], [1.979, 13.496, 13.571], [-0.001, 9.885, 13.597], [1.979, 6.215, 13.63], [-0.002, 2.595, 13.564], [1.978, 20.742, 13.629], [1.979, 15.884, 12.241], [-0.0, 12.267, 12.227], [1.978, 8.619, 12.291], [-0.001, 4.996, 12.269], [1.978, 1.355, 12.243], [-0.002, 19.506, 12.287], [1.98, 18.128, 9.793], [0.0, 14.502, 9.793], [1.98, 10.877, 9.793], [0.0, 7.251, 9.793], [1.98, 3.626, 9.793], [0.0, 0.0, 9.793], [0.0, 16.919, 8.458], [1.98, 13.294, 8.458], [0.0, 9.668, 8.458], [1.98, 6.042, 8.458], [0.0, 2.417, 8.458], [1.98, 20.545, 8.458], [1.98, 15.711, 7.094], [0.0, 12.085, 7.094], [1.98, 8.46, 7.094], [0.0, 4.834, 7.094], [1.98, 1.208, 7.094], [0.0, 19.336, 7.094]]}}, {"contact_thickness": "2 layers", "contact_strains": [0.0175, -0.0317], "area_A2": 223.93, "weight": 0.443, "values": {"electron_barrier_eV": 1.313, "hole_barrier_eV": 0.825, "work_function_of_slab_underside_eV": 4.813, "vacuum_level_change_on_adding_sheet_eV": -0.415, "rigid_work_of_separation_J_per_m2": 0.391, "spacing_between_outer_planes_A": 3.145}, "largest_force_eV_per_A": 0.01, "structure_from_learned_potential": {"cell_A": [[3.959, 13.052, 0.0], [-15.837, 4.351, 0.0], [0.0, 0.0, 28.329]], "symbols": ["Sn", "Sn", "S", "S", "Sn", "Sn", "S", "S", "Sn", "Sn", "S", "S", "Sn", "Sn", "S", "S", "Sn", "Sn", "S", "S", "Sn", "Sn", "S", "S", "Sn", "Sn", "S", "S", "Sn", "Sn", "S", "S", "Sn", "Sn", "S", "S", "Sn", "Sn", "S", "S", "Sn", "Sn", "S", "S", "Sn", "Sn", "S", "S", "Sn", "Sn", "S", "S", "Te", "Te", "Te", "Te", "Te", "Te", "Te", "Te", "Te", "Te", "Te", "Te", "Te", "Te", "Te", "Te", "Pd", "Pd", "Pd", "Pd", "Pd", "Pd", "Pd", "Pd", "Pd", "Pd", "Pd", "Pd", "Pd", "Pd", "Pd", "Pd", "Te", "Te", "Te", "Te", "Te", "Te", "Te", "Te", "Te", "Te", "Te", "Te", "Te", "Te", "Te", "Te", "Te", "Te", "Te", "Te", "Te", "Te", "Te", "Te", "Te", "Te", "Te", "Te", "Te", "Te", "Te", "Te", "Pd", "Pd", "Pd", "Pd", "Pd", "Pd", "Pd", "Pd", "Pd", "Pd", "Pd", "Pd", "Pd", "Pd", "Pd", "Pd", "Te", "Te", "Te", "Te", "Te", "Te", "Te", "Te", "Te", "Te", "Te", "Te", "Te", "Te", "Te", "Te"], "positions_A": [[-9.047, 15.713, 18.394], [-7.006, 17.893, 21.255], [-8.999, 16.133, 20.948], [-7.047, 18.296, 18.686], [-8.994, 20.097, 18.458], [-7.002, 22.231, 21.32], [-8.994, 20.477, 21.035], [-7.052, 22.604, 18.755], [-8.997, 24.392, 18.391], [-7.022, 26.557, 21.315], [-9.012, 24.81, 20.963], [-7.05, 26.967, 18.768], [-5.063, 15.724, 18.3], [-3.06, 17.879, 21.197], [-5.039, 16.129, 20.869], [-3.087, 18.276, 18.634], [-5.048, 20.062, 18.319], [-3.062, 22.232, 21.204], [-5.036, 20.472, 20.902], [-3.096, 22.626, 18.642], [-5.077, 24.377, 18.285], [-3.063, 26.581, 21.199], [-5.042, 24.824, 20.857], [-3.097, 27.013, 18.644], [-1.079, 15.641, 18.244], [0.859, 17.876, 21.231], [-1.093, 16.115, 20.801], [0.943, 18.252, 18.663], [-1.058, 19.986, 18.248], [0.867, 22.227, 21.206], [-1.091, 20.468, 20.804], [0.908, 22.598, 18.642], [-1.085, 24.366, 18.25], [0.888, 26.576, 21.183], [-1.088, 24.825, 20.8], [0.876, 26.98, 18.624], [2.844, 11.29, 18.337], [4.843, 13.528, 21.283], [2.866, 11.771, 20.881], [4.883, 13.954, 18.723], [2.886, 15.698, 18.417], [4.85, 17.886, 21.329], [2.867, 16.125, 20.966], [4.889, 18.238, 18.755], [2.918, 20.022, 18.372], [4.837, 22.209, 21.323], [2.861, 20.459, 20.926], [4.854, 22.577, 18.765], [2.888, 24.346, 18.268], [4.83, 26.559, 21.251], [2.861, 24.812, 20.817], [4.878, 26.971, 18.699], [0.868, 10.244, 15.155], [1.827, 6.449, 15.166], [-3.107, 11.308, 15.138], [-2.146, 7.5, 15.14], [-1.139, 3.72, 15.154], [-0.147, -0.094, 15.162], [-7.056, 12.364, 15.144], [-6.064, 8.585, 15.126], [-5.091, 4.816, 15.157], [-4.117, 0.977, 15.146], [-11.001, 13.474, 15.157], [-9.996, 9.695, 15.166], [-9.039, 5.87, 15.149], [-8.036, 2.04, 15.135], [-13.005, 6.948, 15.164], [-11.991, 3.138, 15.16], [-1.412, 9.706, 13.765], [-0.44, 5.916, 13.757], [-5.378, 10.784, 13.735], [-4.405, 6.986, 13.725], [-3.416, 3.185, 13.775], [1.553, 12.43, 13.764], [-9.331, 11.878, 13.747], [-8.354, 8.072, 13.759], [-7.364, 4.26, 13.772], [-2.405, 13.497, 13.74], [-13.285, 12.98, 13.77], [-12.308, 9.177, 13.808], [-11.32, 5.352, 13.773], [-6.365, 14.586, 13.765], [-15.294, 6.456, 13.775], [-10.328, 15.693, 13.784], [0.278, 8.116, 12.369], [-14.585, 8.666, 12.399], [-3.683, 9.186, 12.36], [-2.715, 5.373, 12.375], [-1.73, 1.584, 12.384], [-12.593, 15.177, 12.396], [-7.661, 10.263, 12.371], [-6.694, 6.454, 12.364], [-5.681, 2.657, 12.379], [-0.71, 11.894, 12.37], [-11.619, 11.36, 12.392], [-10.648, 7.57, 12.392], [-9.644, 3.744, 12.39], [-4.686, 12.99, 12.356], [-13.611, 4.85, 12.4], [-8.65, 14.091, 12.388], [0.99, 10.333, 9.774], [1.98, 6.526, 9.774], [-2.97, 11.42, 9.774], [-1.98, 7.614, 9.774], [-0.99, 3.807, 9.774], [0.0, 0.0, 9.774], [-6.929, 12.508, 9.774], [-5.939, 8.701, 9.774], [-4.949, 4.894, 9.774], [-3.959, 1.088, 9.774], [-10.888, 13.596, 9.774], [-9.898, 9.789, 9.774], [-8.908, 5.982, 9.774], [-7.919, 2.175, 9.774], [-12.868, 7.07, 9.774], [-11.878, 3.263, 9.774], [-1.32, 9.789, 8.4], [-0.33, 5.982, 8.4], [-5.279, 10.877, 8.4], [-4.289, 7.07, 8.4], [-3.299, 3.263, 8.4], [1.65, 12.508, 8.4], [-9.238, 11.964, 8.4], [-8.249, 8.157, 8.4], [-7.259, 4.351, 8.4], [-2.31, 13.596, 8.4], [-13.198, 13.052, 8.4], [-12.208, 9.245, 8.4], [-11.218, 5.438, 8.4], [-6.269, 14.683, 8.4], [-15.177, 6.526, 8.4], [-10.228, 15.771, 8.4], [0.33, 8.157, 7.0], [-14.518, 8.701, 7.0], [-3.629, 9.245, 7.0], [-2.64, 5.438, 7.0], [-1.65, 1.632, 7.0], [-12.538, 15.227, 7.0], [-7.589, 10.333, 7.0], [-6.599, 6.526, 7.0], [-5.609, 2.719, 7.0], [-0.66, 11.964, 7.0], [-11.548, 11.42, 7.0], [-10.558, 7.614, 7.0], [-9.568, 3.807, 7.0], [-4.619, 13.052, 7.0], [-13.528, 4.894, 7.0], [-8.578, 14.14, 7.0]]}, "structure_after_dft": {"cell_A": [[3.959, 13.052, 0.0], [-15.837, 4.351, 0.0], [0.0, 0.0, 28.329]], "symbols": ["Sn", "Sn", "S", "S", "Sn", "Sn", "S", "S", "Sn", "Sn", "S", "S", "Sn", "Sn", "S", "S", "Sn", "Sn", "S", "S", "Sn", "Sn", "S", "S", "Sn", "Sn", "S", "S", "Sn", "Sn", "S", "S", "Sn", "Sn", "S", "S", "Sn", "Sn", "S", "S", "Sn", "Sn", "S", "S", "Sn", "Sn", "S", "S", "Sn", "Sn", "S", "S", "Te", "Te", "Te", "Te", "Te", "Te", "Te", "Te", "Te", "Te", "Te", "Te", "Te", "Te", "Te", "Te", "Pd", "Pd", "Pd", "Pd", "Pd", "Pd", "Pd", "Pd", "Pd", "Pd", "Pd", "Pd", "Pd", "Pd", "Pd", "Pd", "Te", "Te", "Te", "Te", "Te", "Te", "Te", "Te", "Te", "Te", "Te", "Te", "Te", "Te", "Te", "Te", "Te", "Te", "Te", "Te", "Te", "Te", "Te", "Te", "Te", "Te", "Te", "Te", "Te", "Te", "Te", "Te", "Pd", "Pd", "Pd", "Pd", "Pd", "Pd", "Pd", "Pd", "Pd", "Pd", "Pd", "Pd", "Pd", "Pd", "Pd", "Pd", "Te", "Te", "Te", "Te", "Te", "Te", "Te", "Te", "Te", "Te", "Te", "Te", "Te", "Te", "Te", "Te"], "positions_A": [[-9.064, 15.71, 18.346], [-6.996, 17.88, 21.197], [-8.994, 16.125, 20.903], [-7.046, 18.293, 18.632], [-9.0, 20.091, 18.43], [-6.996, 22.223, 21.278], [-9.005, 20.478, 21.006], [-7.057, 22.606, 18.719], [-8.993, 24.39, 18.341], [-7.021, 26.538, 21.276], [-9.024, 24.812, 20.91], [-7.053, 26.964, 18.735], [-5.08, 15.74, 18.241], [-3.047, 17.885, 21.126], [-5.029, 16.129, 20.811], [-3.092, 18.285, 18.563], [-5.061, 20.072, 18.258], [-3.054, 22.224, 21.139], [-5.036, 20.469, 20.843], [-3.103, 22.633, 18.585], [-5.092, 24.374, 18.222], [-3.058, 26.566, 21.141], [-5.036, 24.82, 20.791], [-3.095, 27.022, 18.594], [-1.074, 15.655, 18.174], [0.865, 17.882, 21.152], [-1.091, 16.12, 20.729], [0.94, 18.259, 18.583], [-1.063, 19.987, 18.145], [0.862, 22.235, 21.107], [-1.09, 20.473, 20.698], [0.9, 22.621, 18.544], [-1.109, 24.377, 18.155], [0.886, 26.582, 21.096], [-1.081, 24.83, 20.705], [0.877, 26.996, 18.539], [2.853, 11.299, 18.299], [4.847, 13.506, 21.25], [2.86, 11.766, 20.845], [4.881, 13.937, 18.693], [2.892, 15.676, 18.359], [4.843, 17.883, 21.264], [2.857, 16.124, 20.902], [4.884, 18.242, 18.688], [2.928, 20.015, 18.282], [4.825, 22.215, 21.247], [2.849, 20.472, 20.829], [4.854, 22.589, 18.691], [2.887, 24.359, 18.194], [4.823, 26.558, 21.192], [2.856, 24.816, 20.743], [4.873, 26.965, 18.639], [0.864, 10.209, 15.128], [1.809, 6.424, 15.134], [-3.115, 11.308, 15.101], [-2.172, 7.499, 15.112], [-1.153, 3.719, 15.132], [-0.152, -0.097, 15.145], [-7.07, 12.372, 15.118], [-6.076, 8.58, 15.105], [-5.104, 4.807, 15.117], [-4.113, 0.964, 15.114], [-11.008, 13.46, 15.135], [-10.015, 9.678, 15.134], [-9.049, 5.854, 15.104], [-8.039, 2.028, 15.088], [-13.023, 6.938, 15.125], [-11.999, 3.14, 15.125], [-1.427, 9.701, 13.727], [-0.468, 5.911, 13.718], [-5.393, 10.783, 13.702], [-4.428, 6.98, 13.683], [-3.432, 3.174, 13.735], [1.542, 12.412, 13.735], [-9.343, 11.866, 13.712], [-8.367, 8.064, 13.716], [-7.377, 4.252, 13.714], [-2.411, 13.49, 13.691], [-13.298, 12.961, 13.733], [-12.327, 9.167, 13.753], [-11.336, 5.348, 13.718], [-6.376, 14.581, 13.718], [-15.316, 6.446, 13.736], [-10.341, 15.681, 13.754], [0.25, 8.104, 12.354], [-14.622, 8.655, 12.39], [-3.706, 9.174, 12.352], [-2.746, 5.362, 12.361], [-1.758, 1.565, 12.369], [-12.611, 15.159, 12.388], [-7.674, 10.252, 12.361], [-6.718, 6.446, 12.332], [-5.703, 2.645, 12.345], [-0.726, 11.882, 12.349], [-11.637, 11.35, 12.369], [-10.672, 7.56, 12.361], [-9.67, 3.735, 12.36], [-4.702, 12.977, 12.337], [-13.639, 4.837, 12.389], [-8.666, 14.074, 12.373], [0.99, 10.333, 9.861], [1.98, 6.526, 9.861], [-2.97, 11.42, 9.861], [-1.98, 7.614, 9.861], [-0.99, 3.807, 9.861], [0.0, 0.0, 9.861], [-6.929, 12.508, 9.861], [-5.939, 8.701, 9.861], [-4.949, 4.894, 9.861], [-3.959, 1.088, 9.861], [-10.888, 13.596, 9.861], [-9.898, 9.789, 9.861], [-8.908, 5.982, 9.861], [-7.919, 2.175, 9.861], [-12.868, 7.07, 9.861], [-11.878, 3.263, 9.861], [-1.32, 9.789, 8.504], [-0.33, 5.982, 8.504], [-5.279, 10.877, 8.504], [-4.289, 7.07, 8.504], [-3.299, 3.263, 8.504], [1.65, 12.508, 8.504], [-9.238, 11.964, 8.504], [-8.249, 8.157, 8.504], [-7.259, 4.351, 8.504], [-2.31, 13.596, 8.504], [-13.198, 13.052, 8.504], [-12.208, 9.245, 8.504], [-11.218, 5.438, 8.504], [-6.269, 14.683, 8.504], [-15.177, 6.526, 8.504], [-10.228, 15.771, 8.504], [0.33, 8.157, 7.107], [-14.518, 8.701, 7.107], [-3.629, 9.245, 7.107], [-2.64, 5.438, 7.107], [-1.65, 1.632, 7.107], [-12.538, 15.227, 7.107], [-7.589, 10.333, 7.107], [-6.599, 6.526, 7.107], [-5.609, 2.719, 7.107], [-0.66, 11.964, 7.107], [-11.548, 11.42, 7.107], [-10.558, 7.614, 7.107], [-9.568, 3.807, 7.107], [-4.619, 13.052, 7.107], [-13.528, 4.894, 7.107], [-8.578, 14.14, 7.107]]}}], "run_times": ["starting structure from the learned potential PET-MAD, 2 runs (56 to 148 atoms): 30 to 39 s each on 16 vCPUs (AMD EPYC).", "r²SCAN+rVV10 relaxation in our DFT code (56 atoms): 477 s on 16 vCPUs (AMD EPYC).", "r²SCAN+rVV10 single point in our DFT code (56 atoms): 161 s on 16 vCPUs (AMD EPYC).", "r²SCAN+rVV10 single points on the whole and its two parts in our DFT code (56 atoms): 169 s on 16 vCPUs (AMD EPYC).", "r²SCAN+rVV10 relaxation in our DFT code (148 atoms): 1,262 s on 60 vCPUs (AMD EPYC).", "r²SCAN+rVV10 single point in our DFT code (148 atoms): 247 s on 60 vCPUs (AMD EPYC).", "r²SCAN+rVV10 single points on the whole and its two parts in our DFT code (148 atoms): 568 s on 60 vCPUs (AMD EPYC)."]}